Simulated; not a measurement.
{"formula": "Rb2PbZnO4", "space_group": "I-4", "property": "refractive index and optical absorption", "method": {"name": "r²SCAN by independent particles, moved to HSE06's gap, without excitons, local fields, phonons or spin–orbit coupling", "program": "dft", "known_error": "In our tests on 54 crystals with direct gaps over 1.2 eV, it missed the refractive index measured below the gap by 3% on average, while Abbe numbers were about a quarter too high, and absorption near the edge was often only half the measured."}, "notes": ["If p, d or f levels of Pb form a band edge, spin–orbit coupling mixes them, which can brighten a weak or forbidden transition, though not one that parity forbids, and can shrink the spread between polarisations.", "The onsets share the error of HSE06's gap. In our tests on 31 oxides and halides of Zn, Cd, Ga, In, Ge, Sn or Sb, HSE06's gap was nearly always narrower than the measured one, by 0.55 eV on average.", "The remaining notes are on the crystal's structure and ground state.", "The gap of an oxide of Zn, Cd, In or tetravalent Sn in r²SCAN is often half the real one."], "values": {"refractive_index_at_long_wavelengths": 1.97, "electronic_permittivity": 3.87, "refractive_index_at_589_nm": 2.14, "refractive_index_at_589_nm_by_polarisation": {"across c": 2.12, "along c": 2.17}, "birefringence_at_long_wavelengths": 0.054, "birefringence_at_589_nm": 0.044, "abbe_number": null, "onset_of_direct_absorption_at_1_per_μm_eV": 2.3, "onset_above_band_gap_eV": 0.03, "onset_of_direct_absorption_at_10_per_μm_eV": 2.98, "direct_absorption_at_589_nm_per_μm": 0, "efficiency_of_an_ideal_solar_cell_0.5_μm_thick_by_direct_absorption_percent": 15.8}, "structure": {"cell": {"a": 6.149, "c": 7.781}, "sites": [["Rb", "2a", 0, 0, 0], ["Rb", "2c", 0, 0.5, 0.25], ["Pb", "2b", 0, 0, 0.5], ["Zn", "2d", 0, 0.5, 0.75], ["O", "8g", 0.1429, 0.2543, 0.6355]], "relaxed_in": "r²SCAN", "starting_structure": "a calculated one from the Alexandria database"}, "ground_state": {"method": "r²SCAN", "program": "dft", "energy_above_hull_meV_per_atom": 30, "magnetic_order": "none"}, "notes_on_the_results": {"notes": ["Every transition is moved up by 1.03 eV, which makes the least direct gap 2.27 eV, as in HSE06. That is also its band gap.", "The transition across r²SCAN's least direct gap, at Γ, is weak: its Kane energy 2|p|²/m is 0.88 eV, as a mean over polarisations (0.00 across c and 2.7 along c). The first transition at that point whose mean Kane energy is 1 eV or more lies 0.51 eV higher.", "Some polarisation reaches 1 per μm at 2.27 eV, and at 2.76 eV all of them do, a spread of 0.49 eV. By axis, it is first reached at 2.76 eV across c and 2.27 eV along c.", "Up to 9 eV, the mean ε₂, smoothed by 0.1 eV, has peaks of 4.0 at 3.9 eV, 0.86 at 5.9 eV, 2.7 at 7.3 eV and 2.7 at 8.1 eV.", "The mean index rises by 0.1653 from 656 to 486 nm, for an Abbe number of 6.9, which doesn't count, since the crystal absorbs at or near those wavelengths.", "Sunlight (AM1.5G) offers 9.4 mA/cm² above the band gap of 2.27 eV, of which a film 500 nm thick on a mirror, with no reflection at its front, absorbs 8.7. With only the radiative loss of a perfect absorber with that gap, a film's efficiency would be 15.8%."]}, "run_times": {"this_property": ["HSE06 single point with band energies (8 atoms, 108 k-points, bands at 2 k-points): 10 s on 16 vCPUs (AMD EPYC).", "r²SCAN single point with independent-particle optics (8 atoms, 5×5×5 k-mesh, 64 bands, k·p interpolation between the k-points): 12 s on 4 vCPUs (AMD EPYC).", "r²SCAN single point with independent-particle optics (8 atoms, 5×5×5 k-mesh, 1 k-point for the optics, 12 empty bands): 5 s on 4 vCPUs (AMD EPYC).", "Together these used 3.8 vCPU-minutes."]}}